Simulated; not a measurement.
{"formula": "Ti2Sn3O10", "space_group": "Cmm2", "property": "infrared spectrum", "method": {"name": "r²SCAN, from the harmonic vibrations at Γ and the Born charges", "program": "dft", "known_error": "In our tests of r²SCAN on 200 measured infrared and Raman lines of 41 crystals, half of the frequencies were within 1.6% and nine in ten within 7%, soft ones worst, but no intensity was compared with a measurement."}, "notes": ["By symmetry, the optical modes are 10A2, seen in Raman spectra alone; and 29A1 + 24B1 + 24B2, seen in both Raman and infrared spectra.", "Only a few kinds of bond are examined in naming a mode's motion, so it may also stretch others.", "The lines are at their harmonic, transverse frequencies. Stability away from Γ wasn't calculated. Intensities are areas, averaged over directions and for a mole of the formula as it's written. A relative one has the largest as 100, and is null where symmetry forbids the line. Brackets give the direction of the field that is absorbed. Only the main shares of the kinetic energy are given.", "The values leave out spin–orbit coupling.", "The remaining notes are on the crystal's structure and ground state.", "The gap in r²SCAN is typically 20 to 30% too narrow, by our tests."], "values": {"infrared_active_lines": 77, "strongest_line_cm-1": 355, "its_intensity_km_per_mol": 4706, "total_intensity_km_per_mol": 20224, "highest_polar_longitudinal_frequency_cm-1": 781, "lines": [{"frequency_cm-1": 35, "symmetry": "B2 (∥ b)", "relative_intensity": 13, "raman_active": true, "kinetic_energy": "Ti 76%, Sn 20%"}, {"frequency_cm-1": 66, "symmetry": "B1 (∥ a)", "relative_intensity": 7, "raman_active": true, "kinetic_energy": "Ti 68%, Sn 25%"}, {"frequency_cm-1": 76, "symmetry": "B2 (∥ b)", "relative_intensity": 0, "raman_active": true, "kinetic_energy": "Sn 75%"}, {"frequency_cm-1": 82, "symmetry": "B1 (∥ a)", "relative_intensity": 0, "raman_active": true, "kinetic_energy": "Sn 81%"}, {"frequency_cm-1": 94, "symmetry": "B2 (∥ b)", "relative_intensity": 5, "raman_active": true, "kinetic_energy": "Sn 63%, Ti 23%"}, {"frequency_cm-1": 107, "symmetry": "B1 (∥ a)", "relative_intensity": 6, "raman_active": true, "kinetic_energy": "Sn 71%, Ti 18%"}, {"frequency_cm-1": 112, "symmetry": "B2 (∥ b)", "relative_intensity": 0, "raman_active": true, "kinetic_energy": "Sn 54%, Ti 43%"}, {"frequency_cm-1": 128, "symmetry": "B1 (∥ a)", "relative_intensity": 0, "raman_active": true, "kinetic_energy": "Sn 89%"}, {"frequency_cm-1": 132, "symmetry": "A2", "relative_intensity": null, "raman_active": true, "kinetic_energy": "O 100%"}, {"frequency_cm-1": 144, "symmetry": "A1 (∥ c)", "relative_intensity": 3, "raman_active": true, "kinetic_energy": "Sn 73%, Ti 20%"}, {"frequency_cm-1": 166, "symmetry": "A2", "relative_intensity": null, "raman_active": true, "kinetic_energy": "O 100%"}, {"frequency_cm-1": 168, "symmetry": "A1 (∥ c)", "relative_intensity": 0, "raman_active": true, "kinetic_energy": "Sn 79%, O 19%"}, {"frequency_cm-1": 174, "symmetry": "B2 (∥ b)", "relative_intensity": 22, "raman_active": true, "kinetic_energy": "O 39%, Sn 39%, Ti 22%"}, {"frequency_cm-1": 179, "symmetry": "A2", "relative_intensity": null, "raman_active": true, "kinetic_energy": "O 100%"}, {"frequency_cm-1": 186, "symmetry": "A1 (∥ c)", "relative_intensity": 0, "raman_active": true, "kinetic_energy": "Sn 54%, Ti 23%, O 23%"}, {"frequency_cm-1": 196, "symmetry": "B1 (∥ a)", "relative_intensity": 30, "raman_active": true, "kinetic_energy": "Sn 37%, O 34%, Ti 29%"}, {"frequency_cm-1": 197, "symmetry": "B2 (∥ b)", "relative_intensity": 2, "raman_active": true, "kinetic_energy": "Sn 86%"}, {"frequency_cm-1": 222, "symmetry": "A1 (∥ c)", "relative_intensity": 0, "raman_active": true, "kinetic_energy": "Sn 89%"}, {"frequency_cm-1": 225, "symmetry": "B2 (∥ b)", "relative_intensity": 8, "raman_active": true, "kinetic_energy": "O 52%, Sn 41%"}, {"frequency_cm-1": 234, "symmetry": "B1 (∥ a)", "relative_intensity": 1, "raman_active": true, "kinetic_energy": "Sn 62%, O 27%"}, {"frequency_cm-1": 235, "symmetry": "B2 (∥ b)", "relative_intensity": 5, "raman_active": true, "kinetic_energy": "O 69%, Sn 16%"}, {"frequency_cm-1": 235, "symmetry": "B1 (∥ a)", "relative_intensity": 3, "raman_active": true, "kinetic_energy": "O 44%, Sn 43%"}, {"frequency_cm-1": 243, "symmetry": "B1 (∥ a)", "relative_intensity": 33, "raman_active": true, "kinetic_energy": "O 79%, Sn 19%"}, {"frequency_cm-1": 250, "symmetry": "A2", "relative_intensity": null, "raman_active": true, "kinetic_energy": "O 100%"}, {"frequency_cm-1": 252, "symmetry": "A1 (∥ c)", "relative_intensity": 9, "raman_active": true, "kinetic_energy": "Ti 63%, Sn 27%"}, {"frequency_cm-1": 256, "symmetry": "A2", "relative_intensity": null, "raman_active": true, "kinetic_energy": "O 100%"}, {"frequency_cm-1": 259, "symmetry": "B1 (∥ a)", "relative_intensity": 1, "raman_active": true, "kinetic_energy": "O 84%"}, {"frequency_cm-1": 263, "symmetry": "B2 (∥ b)", "relative_intensity": 14, "raman_active": true, "kinetic_energy": "O 77%, Sn 18%"}, {"frequency_cm-1": 272, "symmetry": "B2 (∥ b)", "relative_intensity": 0, "raman_active": true, "kinetic_energy": "O 55%, Sn 30%"}, {"frequency_cm-1": 283, "symmetry": "B2 (∥ b)", "relative_intensity": 0, "raman_active": true, "kinetic_energy": "O 67%, Sn 26%"}, {"frequency_cm-1": 291, "symmetry": "B1 (∥ a)", "relative_intensity": 0, "raman_active": true, "kinetic_energy": "Ti 62%, Sn 20%, O 18%"}, {"frequency_cm-1": 291, "symmetry": "A1 (∥ c)", "relative_intensity": 0, "raman_active": true, "kinetic_energy": "Sn 90%"}, {"frequency_cm-1": 293, "symmetry": "B2 (∥ b)", "relative_intensity": 1, "raman_active": true, "kinetic_energy": "O 90%"}, {"frequency_cm-1": 300, "symmetry": "B1 (∥ a)", "relative_intensity": 0, "raman_active": true, "kinetic_energy": "O 82%"}, {"frequency_cm-1": 306, "symmetry": "B1 (∥ a)", "relative_intensity": 0, "raman_active": true, "kinetic_energy": "O 94%"}, {"frequency_cm-1": 323, "symmetry": "B2 (∥ b)", "relative_intensity": 0, "raman_active": true, "kinetic_energy": "Ti 67%, Sn 18%"}, {"frequency_cm-1": 324, "symmetry": "B1 (∥ a)", "relative_intensity": 11, "raman_active": true, "kinetic_energy": "Ti 75%, Sn 17%", "motion": "stretches Ti–O"}, {"frequency_cm-1": 327, "symmetry": "A2", "relative_intensity": null, "raman_active": true, "kinetic_energy": "O 100%"}, {"frequency_cm-1": 335, "symmetry": "A2", "relative_intensity": null, "raman_active": true, "kinetic_energy": "O 100%"}, {"frequency_cm-1": 335, "symmetry": "B2 (∥ b)", "relative_intensity": 0, "raman_active": true, "kinetic_energy": "Ti 54%, Sn 26%, O 19%"}, {"frequency_cm-1": 336, "symmetry": "A1 (∥ c)", "relative_intensity": 1, "raman_active": true, "kinetic_energy": "Ti 52%, Sn 33%, O 16%"}, {"frequency_cm-1": 338, "symmetry": "B1 (∥ a)", "relative_intensity": 6, "raman_active": true, "kinetic_energy": "Ti 57%, O 24%, Sn 20%"}, {"frequency_cm-1": 349, "symmetry": "A1 (∥ c)", "relative_intensity": 31, "raman_active": true, "kinetic_energy": "Ti 58%, O 24%, Sn 18%", "motion": "stretches Ti–O"}, {"frequency_cm-1": 355, "symmetry": "A1 (∥ c)", "relative_intensity": 100, "raman_active": true, "kinetic_energy": "O 62%, Sn 19%, Ti 19%", "motion": "stretches Ti–O and Sn–O"}, {"frequency_cm-1": 375, "symmetry": "A2", "relative_intensity": null, "raman_active": true, "kinetic_energy": "O 100%"}, {"frequency_cm-1": 381, "symmetry": "B2 (∥ b)", "relative_intensity": 0, "raman_active": true, "kinetic_energy": "O 99%", "motion": "stretches Ti–O"}, {"frequency_cm-1": 383, "symmetry": "A1 (∥ c)", "relative_intensity": 0, "raman_active": true, "kinetic_energy": "Ti 75%"}, {"frequency_cm-1": 397, "symmetry": "A2", "relative_intensity": null, "raman_active": true, "kinetic_energy": "O 100%"}, {"frequency_cm-1": 405, "symmetry": "B2 (∥ b)", "relative_intensity": 0, "raman_active": true, "kinetic_energy": "O 92%", "motion": "stretches Ti–O"}, {"frequency_cm-1": 408, "symmetry": "A2", "relative_intensity": null, "raman_active": true, "kinetic_energy": "O 100%"}, {"frequency_cm-1": 428, "symmetry": "B2 (∥ b)", "relative_intensity": 0, "raman_active": true, "kinetic_energy": "O 100%"}, {"frequency_cm-1": 442, "symmetry": "B1 (∥ a)", "relative_intensity": 3, "raman_active": true, "kinetic_energy": "O 81%, Ti 17%", "motion": "stretches Ti–O"}, {"frequency_cm-1": 458, "symmetry": "B1 (∥ a)", "relative_intensity": 0, "raman_active": true, "kinetic_energy": "O 100%", "motion": "stretches Sn–O"}, {"frequency_cm-1": 461, "symmetry": "B2 (∥ b)", "relative_intensity": 11, "raman_active": true, "kinetic_energy": "O 86%", "motion": "stretches Ti–O"}, {"frequency_cm-1": 477, "symmetry": "B2 (∥ b)", "relative_intensity": 0, "raman_active": true, "kinetic_energy": "O 97%", "motion": "stretches Sn–O and Ti–O"}, {"frequency_cm-1": 478, "symmetry": "B1 (∥ a)", "relative_intensity": 0, "raman_active": true, "kinetic_energy": "O 98%", "motion": "stretches Sn–O and Ti–O"}, {"frequency_cm-1": 483, "symmetry": "B2 (∥ b)", "relative_intensity": 0, "raman_active": true, "kinetic_energy": "O 97%", "motion": "stretches Ti–O and Sn–O"}, {"frequency_cm-1": 484, "symmetry": "A1 (∥ c)", "relative_intensity": 0, "raman_active": true, "kinetic_energy": "O 97%", "motion": "stretches Ti–O"}, {"frequency_cm-1": 486, "symmetry": "B1 (∥ a)", "relative_intensity": 4, "raman_active": true, "kinetic_energy": "O 94%", "motion": "stretches Sn–O and Ti–O"}, {"frequency_cm-1": 503, "symmetry": "B1 (∥ a)", "relative_intensity": 8, "raman_active": true, "kinetic_energy": "O 97%", "motion": "stretches Sn–O"}, {"frequency_cm-1": 507, "symmetry": "B1 (∥ a)", "relative_intensity": 11, "raman_active": true, "kinetic_energy": "O 96%", "motion": "stretches Sn–O"}, {"frequency_cm-1": 535, "symmetry": "A1 (∥ c)", "relative_intensity": 4, "raman_active": true, "kinetic_energy": "O 93%", "motion": "stretches Sn–O"}, {"frequency_cm-1": 538, "symmetry": "B1 (∥ a)", "relative_intensity": 1, "raman_active": true, "kinetic_energy": "O 96%", "motion": "stretches Sn–O"}, {"frequency_cm-1": 551, "symmetry": "A1 (∥ c)", "relative_intensity": 0, "raman_active": true, "kinetic_energy": "O 97%", "motion": "stretches Sn–O"}, {"frequency_cm-1": 552, "symmetry": "B2 (∥ b)", "relative_intensity": 18, "raman_active": true, "kinetic_energy": "O 91%", "motion": "stretches Sn–O and Ti–O"}, {"frequency_cm-1": 559, "symmetry": "A1 (∥ c)", "relative_intensity": 0, "raman_active": true, "kinetic_energy": "O 99%", "motion": "stretches Ti–O and Sn–O"}, {"frequency_cm-1": 562, "symmetry": "A1 (∥ c)", "relative_intensity": 0, "raman_active": true, "kinetic_energy": "O 98%", "motion": "stretches Sn–O and Ti–O"}, {"frequency_cm-1": 563, "symmetry": "B2 (∥ b)", "relative_intensity": 2, "raman_active": true, "kinetic_energy": "O 96%", "motion": "stretches Sn–O"}, {"frequency_cm-1": 563, "symmetry": "B1 (∥ a)", "relative_intensity": 1, "raman_active": true, "kinetic_energy": "O 96%", "motion": "stretches Sn–O"}, {"frequency_cm-1": 574, "symmetry": "B2 (∥ b)", "relative_intensity": 0, "raman_active": true, "kinetic_energy": "O 94%", "motion": "stretches Sn–O"}, {"frequency_cm-1": 575, "symmetry": "B2 (∥ b)", "relative_intensity": 21, "raman_active": true, "kinetic_energy": "O 94%", "motion": "stretches Sn–O"}, {"frequency_cm-1": 583, "symmetry": "A1 (∥ c)", "relative_intensity": 0, "raman_active": true, "kinetic_energy": "O 98%", "motion": "stretches Sn–O and Ti–O"}, {"frequency_cm-1": 584, "symmetry": "B1 (∥ a)", "relative_intensity": 11, "raman_active": true, "kinetic_energy": "O 94%", "motion": "stretches Sn–O"}, {"frequency_cm-1": 599, "symmetry": "A1 (∥ c)", "relative_intensity": 0, "raman_active": true, "kinetic_energy": "O 95%", "motion": "stretches Sn–O"}, {"frequency_cm-1": 604, "symmetry": "A1 (∥ c)", "relative_intensity": 0, "raman_active": true, "kinetic_energy": "O 97%", "motion": "stretches Sn–O"}, {"frequency_cm-1": 607, "symmetry": "A1 (∥ c)", "relative_intensity": 0, "raman_active": true, "kinetic_energy": "O 99%", "motion": "stretches Sn–O and Ti–O"}, {"frequency_cm-1": 615, "symmetry": "A1 (∥ c)", "relative_intensity": 0, "raman_active": true, "kinetic_energy": "O 96%", "motion": "stretches Sn–O"}, {"frequency_cm-1": 621, "symmetry": "B1 (∥ a)", "relative_intensity": 12, "raman_active": true, "kinetic_energy": "O 93%", "motion": "stretches Sn–O"}, {"frequency_cm-1": 677, "symmetry": "A1 (∥ c)", "relative_intensity": 0, "raman_active": true, "kinetic_energy": "O 88%", "motion": "stretches Sn–O"}, {"frequency_cm-1": 681, "symmetry": "A1 (∥ c)", "relative_intensity": 0, "raman_active": true, "kinetic_energy": "O 88%", "motion": "stretches Sn–O"}, {"frequency_cm-1": 694, "symmetry": "A1 (∥ c)", "relative_intensity": 0, "raman_active": true, "kinetic_energy": "O 85%", "motion": "stretches Sn–O"}, {"frequency_cm-1": 703, "symmetry": "A1 (∥ c)", "relative_intensity": 0, "raman_active": true, "kinetic_energy": "O 90%", "motion": "stretches Sn–O and Ti–O"}, {"frequency_cm-1": 720, "symmetry": "A1 (∥ c)", "relative_intensity": 0, "raman_active": true, "kinetic_energy": "O 88%", "motion": "stretches Sn–O and Ti–O"}, {"frequency_cm-1": 733, "symmetry": "A1 (∥ c)", "relative_intensity": 0, "raman_active": true, "kinetic_energy": "O 84%", "motion": "stretches Ti–O and Sn–O"}, {"frequency_cm-1": 756, "symmetry": "A1 (∥ c)", "relative_intensity": 0, "raman_active": true, "kinetic_energy": "O 100%", "motion": "stretches Sn–O"}, {"frequency_cm-1": 769, "symmetry": "A1 (∥ c)", "relative_intensity": 0, "raman_active": true, "kinetic_energy": "O 97%", "motion": "stretches Ti–O"}, {"frequency_cm-1": 780, "symmetry": "A1 (∥ c)", "relative_intensity": 0, "raman_active": true, "kinetic_energy": "O 99%", "motion": "stretches Sn–O and Ti–O"}]}, "structure": {"cell": {"a": 6.634, "b": 6.643, "c": 15.552}, "sites": [["Ti", "2a", 0, 0, 0], ["Ti", "2a", 0, 0, 0.1942], ["Ti", "2a", 0, 0, 0.5923], ["Ti", "2b", 0, 0.5, 0.4989], ["Sn", "2a", 0, 0, 0.3975], ["Sn", "2a", 0, 0, 0.7962], ["Sn", "2b", 0, 0.5, 0.0977], ["Sn", "2b", 0, 0.5, 0.2973], ["Sn", "2b", 0, 0.5, 0.692], ["Sn", "2b", 0, 0.5, 0.8984], ["O", "4d", 0.297, 0, 0.1965], ["O", "4d", 0.2971, 0, 0.9987], ["O", "4d", 0.3008, 0, 0.5899], ["O", "4d", 0.3058, 0, 0.7954], ["O", "4d", 0.3085, 0, 0.4012], ["O", "4e", 0, 0.1869, 0.0973], ["O", "4e", 0, 0.1912, 0.2928], ["O", "4e", 0, 0.191, 0.6906], ["O", "4e", 0, 0.1909, 0.9018], ["O", "4e", 0, 0.1989, 0.5008]], "relaxed_in": "r²SCAN", "starting_structure": "a calculated one from the Materials Project"}, "ground_state": {"method": "r²SCAN", "program": "dft", "energy_above_hull_meV_per_atom": 32, "magnetic_order": "none"}, "notes_on_the_results": {"notes": ["The Born charges, as means over directions and each element's atoms, are 5.96 for Ti, 4.58 for Sn and −2.57 for O. A line's dipole needn't follow from the mean Born charges, since their principal values run from 4.30 to 6.89 for Ti, from 3.19 to 5.84 for Sn and from −4.73 to −1.33 for O."]}, "run_times": {"this_property": ["r²SCAN DFPT Γ-point phonons, permittivity and Born charges with their ground state (30 atoms, 50 k-points, further k-points of its own for the field's response): 2.7 min on 16 vCPUs (AMD EPYC).", "r²SCAN DFPT Γ-point phonons with their ground state (30 atoms, 196 k-points): 5.3 min on 16 vCPUs (AMD EPYC).", "Together these used 2.1 vCPU-hours."]}}